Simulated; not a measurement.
{"formula": "C8H11BO4", "space_group": "P-1", "property": "orbital make-up of the electronic states", "method": {"name": "r²SCAN+rVV10, with Löwdin's projections of the states", "program": "our DFT code", "known_error": "In our tests on 61 crystals, our DFT code and VASP agreed within 0.05 eV on a centre and 1 point on a share nine times in ten, but another choice of orbitals often changes a share by 10 to 60% of itself, and typically moves a centre by 0.1 eV, or by 0.3 for an early metal's d and 0.7 for a metal's p."}, "notes": ["Our DFT code projects the states on free atoms' orbitals, made orthogonal by Löwdin's method, and our own script averages over energy, so counts and shares are approximate.", "A shell's centre is the mean energy of the middle 80% of its filled states, over all its element's atoms, and its marks are the means around their 10% and 90% points. Its count includes its share of the bonds, so a formally empty shell has one too.", "What a shell has below the lowest energy that is counted, as in the 2s bands of N, O and F, is left out, so its count can be short.", "Energies are from the valence-band top, and states are counted down to −12 eV. A shell may have gaps between its marks, so its centre is a mean and needn't be a level. Weight in a distant band can pull a mark far out, and the centre too.", "The shares of the highest filled and the lowest empty state are means over any states that are degenerate with them. Those within 0.3 eV can differ, since a flatter band nearby can outweigh that state.", "The rest of the states lies in shells that aren't named, such as most elements' outer s, or in no orbital, as between the atoms.", "The remaining notes are on the crystal's structure and ground state.", "In a crystal of molecules, the gap in r²SCAN+rVV10 was typically 35 to 45% narrower than by G₀W₀ in our tests."], "structure": {"cell": {"a": 6.865, "b": 7.718, "c": 7.879, "alpha": 95.98, "beta": 93.64, "gamma": 95.6}, "sites": [["C", "2i", 0.0113, 0.3324, 0.3313], ["C", "2i", 0.0618, 0.6266, 0.8271], ["C", "2i", 0.1181, 0.772, 0.5796], ["C", "2i", 0.1767, 0.9071, 0.3255], ["C", "2i", 0.2504, 0.6825, 0.8988], ["C", "2i", 0.3076, 0.8309, 0.6469], ["C", "2i", 0.3599, 0.2055, 0.9845], ["C", "2i", 0.3736, 0.7856, 0.8064], ["H", "2i", 0.0368, 0.4538, 0.1042], ["H", "2i", 0.0933, 0.9222, 0.207], ["H", "2i", 0.2261, 0.0361, 0.3928], ["H", "2i", 0.2097, 0.2967, 0.6089], ["H", "2i", 0.2091, 0.1446, 0.967], ["H", "2i", 0.3015, 0.8345, 0.2974], ["H", "2i", 0.2985, 0.6463, 0.0226], ["H", "2i", 0.3616, 0.3478, 0.9963], ["H", "2i", 0.4091, 0.9082, 0.5784], ["H", "2i", 0.4403, 0.16, 0.8761], ["H", "2i", 0.4657, 0.5492, 0.3539], ["B", "2i", 0.2255, 0.4032, 0.3975], ["O", "2i", 0.0464, 0.8102, 0.4238], ["O", "2i", 0.3089, 0.3605, 0.5502], ["O", "2i", 0.3335, 0.5075, 0.302], ["O", "2i", 0.4398, 0.1503, 0.1391]], "relaxed_in": "r²SCAN+rVV10", "starting_structure": "a measured one from the Crystallography Open Database"}, "values": {"filled_shells": {"C 2p": {"electrons_per_atom": 2.8, "centre_eV": -4.99, "lower_mark_eV": -8.9, "upper_mark_eV": -1.1}, "H 1s": {"electrons_per_atom": 0.6, "centre_eV": -5.75, "lower_mark_eV": -9.2, "upper_mark_eV": -2.9}, "B 2p": {"electrons_per_atom": 1.3, "centre_eV": -5.25, "lower_mark_eV": -8.5, "upper_mark_eV": -2.7}, "O 2p": {"electrons_per_atom": 4.5, "centre_eV": -4.71, "lower_mark_eV": -8.5, "upper_mark_eV": -1.9}}, "shares_within_0.3_eV_of_the_valence_band_top_percent": {"C 2p": 68, "O 2p": 27, "H 1s": 3, "B 2p": 1, "the rest": 1}, "shares_within_0.3_eV_of_the_conduction_band_bottom_percent": {"C 2p": 73, "B 2p": 10, "O 2p": 8, "H 1s": 2, "the rest": 7}, "shares_of_the_highest_filled_state_percent": {"C 2p": 69, "O 2p": 27, "H 1s": 3, "B 2p": 1, "the rest": 1}, "shares_of_the_lowest_empty_state_percent": {"C 2p": 73, "B 2p": 11, "O 2p": 7, "H 1s": 2, "the rest": 6}}, "ground_state": {"method": "r²SCAN+rVV10", "program": "our DFT code", "energy_above_hull_meV_per_atom": 208, "magnetic_order": "none"}, "notes_on_the_results": {"notes": ["The remaining notes are on the crystal's structure and ground state.", "Its volume ends 6% smaller than in the measured structure from which it began. The calculation leaves out thermal and zero-point expansion."]}, "run_times": {"this_property": ["Our DFT code, r²SCAN+rVV10 single point with density of states (48 atoms, 4×4×4 k-mesh, 448-point k-mesh for the density of states): 2.2 min on 16 vCPUs (Intel Xeon)."]}}